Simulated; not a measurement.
{"formula": "Ge3N4", "space_group": "Fd-3m", "property": "effective masses", "method": {"name": "r²SCAN without spin–orbit coupling or phonons, as the bare bands' conductivity masses, averaged over each edge's carriers at 300 K", "program": "The DFT code and BoltzTraP2 26.3.1", "known_error": "In our tests against HSE06 with spin–orbit coupling, r²SCAN's mean masses were 8% off for the electrons of 12 semiconductors and 13% off for the holes of nine, which were mostly too light."}, "notes": ["The distance to the next band is the least at one k-point, among the states within 0.1 eV of the edge.", "Coordinates of k are in the reciprocal axes of the conventional cell.", "The remaining notes are on the crystal's structure and ground state.", "The gap in r²SCAN is typically 20 to 30% too narrow, by our tests."], "caution": "The crystal's structure or ground state is in some doubt; see the notes after the results.", "structure": {"origin_choice": 2, "cell": {"a": 8.215}, "sites": [["Ge", "8a", 0.125, 0.125, 0.125], ["Ge", "16d", 0.5, 0.5, 0.5], ["N", "32e", 0.2581, 0.2581, 0.2581]], "relaxed_in": "r²SCAN", "starting_structure": "a calculated one from the Materials Project"}, "values": {"electron_mass_mₑ": 0.42, "electron_density_of_states_mass_mₑ": 0.88, "effective_density_of_conduction_states_at_300_K_per_cm3": 2.1e+19, "conduction_bottom_at": "Γ", "distance_to_the_next_conduction_band_eV": 0.0, "hole_mass_mₑ": 1.1, "hole_density_of_states_mass_mₑ": 9.0, "effective_density_of_valence_states_at_300_K_per_cm3": 6.8e+20, "valence_top_at": "near k = (0.56, 0.56, 0)", "distance_to_the_next_valence_band_eV": 0.0}, "ground_state": {"method": "r²SCAN", "program": "dft", "energy_above_hull_meV_per_atom": 108, "magnetic_order": "none"}, "notes_on_the_results": {"notes": ["Three bands meet at the conduction bottom.", "The remaining notes are on the crystal's structure and ground state.", "The crystal lies 108 meV per atom above another structure of this formula, one from the Materials Project in space group P31c."]}, "run_times": {"this_property": ["r²SCAN single point with band energies, 3 runs (14 atoms, 4×4×4 k-mesh): from 2 s (bands at 1 k-point) to 9 s (bands at 116 k-points) on 4 vCPUs (AMD EPYC), summing to 14 s.", "r²SCAN single point with band energies, 4 runs (14 atoms, 4×4×4 k-mesh): from 5 s (bands at 178 k-points) to 13 s (bands at 320 k-points) on 16 vCPUs, summing to 35 s.", "BoltzTraP2, band interpolation and Boltzmann transport (14 atoms, 12 bands, 533 irreducible k-points): 17 s on 4 vCPUs (AMD EPYC).", "Together these used 11 vCPU-minutes."]}}